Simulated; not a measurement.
{"step": "Ru(acac)2(CO)2* → Ru(acac)2(CO)* + CO*", "covered_by": "CH3*, 8 in the cell, or 5.0 a nm²", "abbreviations": {"acac": "acetylacetonate, C5H7O2"}, "face": "Ru(0001)", "about": "Part of a network of reactions for the thermal atomic layer deposition of Ru on itself. The slab was cut from the crystal at rev-vdW-DF2's lattice (a = 2.711, c = 4.276 Å), and is 6.4 Å thick, with its lowest 50% of atoms held. In rev-vdW-DF2's tests of this slab with Cl, CO and an adatom, a finer k-mesh than the energies' moved an energy of adsorption by up to 0.01 eV (0.5%), a wider cell (where the site was the same) by 0.01 eV (0.6%), and more held layers by 0.07 eV (3.3%), where the percentages are of those energies' mean size.", "method": "Plane-wave PAW DFT in our DFT code. rev-vdW-DF2 made the structures and vibrations, from starts that learned potentials proposed, and r²SCAN+rVV10, optB88-vdW and RPBE are single points on those structures. optB88-vdW is close kin to rev-vdW-DF2, so their agreement shows little. RPBE has no dispersion, so it binds large fragments too weakly, to the slab and to each other. A star marks what is adsorbed. Energies are electronic, with no zero-point energy unless they say so. PET-MAD ran with D3 dispersion. The slab is Ru100, with its lowest 50 atoms held, in a cell of 1.59 nm² by 27.5 Å, with a dipole correction. Its k-mesh is 2×2 shifted for structures and 3×3 shifted for energies, which are extrapolated from a Gaussian smearing of 0.2 eV. Each energy had a search for lower electronic states. rev-vdW-DF2's also tested for a magnet, and the other methods have spin only where it found one. In a bond or a structure the slab's atoms are marked (s) and the layer's (l), and z is from the slab's highest atom under the layer alone. Atoms count as bonded within 1.22 times the sum of their covalent radii plus 0.1 Å, and hollows of different stacking aren't told apart. Wavenumbers are with the slab held still, so by the reduced mass the stretch of a bond to one of its atoms is too low, by up to about half where that atom is much the lighter. The layer is held still too, so the stretch of a heavy atom's bond to one of its light atoms can be several times too low. The layer's copies are spectators, and whatever the equation names is added to them. Every structure has that same count, which stay whole on the slab but are arranged anew, and its energy is taken against the layer alone, as its own search arranged it, which needn't be the lowest way. What is added can squeeze the spectators into the rest of a small cell, which can cost more than on a wide face at this coverage. Only a metal atom that is added, bare or in a complex, may bond to spectators, and not if one of its ligands is their like. Any other bond to one counts as another species, and so as another step. Whether such a layer would form, or last at a process's temperature, isn't tested here. Each reactant and product is at its lowest found, in a cell of its own with the whole layer. But Ru(acac)2(CO)2* was sought by landing the free molecule, so a lower form may lie behind a barrier. A path may pass through such a form, and the values still count from the given one.", "the_layer_alone_in_rev-vdW-DF2": {"copies_by_their_bonds": {"C to 3 Ru": 8}}, "search": "The learned potential PET-MAD began 18 scans and 40 guesses with the bonds half made, tried tops in 80 further arrangements of the spectators, and refined the lowest. DFT tried 3 of its lowest paths, and a lower one may exist. Moves between sites, of the spectators too, are taken to be faster than the step.", "known_errors": ["Against 15 barriers of small molecules on Ru, Rh, Ir and NiAl, derived from measurements (three are those of functionals that match molecular beams, one of them RPBE), the mean absolute error was 0.41 eV (46% of the mean size) in rev-vdW-DF2, 0.50 (55%) in r²SCAN+rVV10, 0.35 (39%) in optB88-vdW and 0.16 (18%) in RPBE. On average rev-vdW-DF2 put the 7 from the gas 0.56 eV (77%) too low, the 5 splittings on the surface 0.29 eV (31%) too low and the 3 recombinations 0.28 eV (22%) too high. In rev-vdW-DF2, 29 differences between them of over 0.2 eV (0.87 on average) were 58% off, and 86% had the right sign. So rev-vdW-DF2 missed our pass mark (0.2 eV and 25%, with differences under 50% off and 85% right in sign). RPBE met it. Trends between faces are barely tested. No measured case had a halogen, a precursor or a large ligand, or was on Mo or a silicide.", "In all 26 whole reactions that were checked against tabulated enthalpies (of metal halides, carbonyls and RuO₄), all four methods put the way from the gaseous precursor to the film too far uphill, by a mean 1.6 to 1.9 eV a molecule (47% to 57% of the mean size). Their spread doesn't show this error, and how it's shared among the steps is unknown.", "That check is of clean faces. Among spectators only two values were checked, water's binding among O on Ru and CO's barrier to burning among O on Rh (with 0.44 of a layer, against the measured 0.5), and the mean absolute error was 0.18 eV (20% of the mean size) in rev-vdW-DF2, 0.33 (37%) in r²SCAN+rVV10, 0.18 (21%) in optB88-vdW and 0.27 (30%) in RPBE. These are too few for a pass.", "A lower arrangement may exist. A fragment that is no step's reactant has seldom had such a start.", "Of 161 random states and tops on covered faces, a search twice as long from another seed found one lower by over 0.1 eV for 29 (18%), by 1.12 eV at most, and only a higher one for 25. It found one for 1 of the 2 that had none.", "In 14 random cases with no spin in the narrower cells, VASP's r²SCAN+rVV10 gave the saddles' heights over their two ends within 0.008 eV of this program's on average (1.0% of their mean size), and 0.04 eV at worst."], "outcome": "The top is a saddle that was converged on DFT's forces, with a negative curvature along its mode. DFT relaxations from its two sides gave the structures before and after it. Those could stop at 0.05 eV/Å, so either may be a shelf and no true minimum.", "top_above_the_reactants_eV": {"covered": {"rev-vdW-DF2": 0.23, "r²SCAN+rVV10": 0.26, "optB88-vdW": 0.24, "RPBE": 0.26, "range": "0.03 eV, 12% of their mean size (0.03 eV without RPBE)"}, "clean": {"rev-vdW-DF2": 0.1, "r²SCAN+rVV10": 0.24, "optB88-vdW": 0.02, "RPBE": 0.04}}, "top_above_the_free_molecule_eV": {"covered": {"rev-vdW-DF2": -1.3, "r²SCAN+rVV10": -1.78, "optB88-vdW": -1.69, "RPBE": 2.56, "range": "4.34 eV, 237% of their mean size (0.48 eV without RPBE)", "signs": "differ, but only by RPBE's"}, "clean": {"rev-vdW-DF2": -2.78, "r²SCAN+rVV10": -3.46, "optB88-vdW": -2.74, "RPBE": 0.56}}, "rise_of_the_top_from_the_clean_face_eV": {"rev-vdW-DF2": 1.48, "r²SCAN+rVV10": 1.68, "optB88-vdW": 1.05, "RPBE": 2.0, "range": "0.95 eV, 61% of their mean size (0.63 eV without RPBE)", "signs": "agree"}, "rates": {"about": "By transition-state theory, at kT/h over the highest in free energy of the top and the two sides, with no tunnelling, diffusion or count of equivalent paths. Where two fragments meet, a constant is per site, and is to be multiplied by both coverages. The adsorbate's atoms vibrate harmonically on a rigid slab, with imaginary modes and those under 50 cm⁻¹ raised to that, which understates the entropy of what is loosely bound. They leave out the layer's own vibrations and the entropy of its arrangements. The products apart have no energy here, so no rise to them is counted.", "°C": [200, 300, 400], "forward": {"rev-vdW-DF2_zero_point_change_to_the_top_eV": -0.01, "rev-vdW-DF2_prefactor_over_the_top_at_300_°C_per_s": "4.7e+12", "log10_rate_constant_per_s": {"rev-vdW-DF2": [10.3, 10.7, 11.0], "r²SCAN+rVV10": [10.0, 10.5, 10.9], "optB88-vdW": [10.2, 10.7, 11.0], "RPBE": [10.0, 10.5, 10.8], "range": [0.3, 0.2, 0.2], "range_without_RPBE": [0.3, 0.2, 0.1]}}, "from_the_gas": {"about": "Of an ideal gas that is trapped at every collision, and then either leaves or takes this step, on 15 sites a nm². It assumes a free way to where the path begins, which may be a ready hole in the layer, so the real chance may be orders of magnitude lower.", "collisions_per_site_and_s_at_10_Pa": [4300.0, 3900.0, 3600.0], "log10_chance_per_collision_if_the_way_in_is_free": {"rev-vdW-DF2": [0.0, 0.0, -0.1], "r²SCAN+rVV10": [0.0, 0.0, 0.0], "optB88-vdW": [0.0, 0.0, 0.0], "RPBE": [-36.4, -31.6, -28.3], "range": [36.4, 31.6, 28.3], "range_without_RPBE": [0.0, 0.0, 0.1]}}}, "in_rev-vdW-DF2": {"apart": {"Ru(acac)2(CO)2*": "Ru to 1 Ru; C to 1 Ru (×4); O to 1 Ru (×2)"}, "along_the_path": {"before": {"eV_against_the_top_on_the_structures_mesh": -0.21, "parting_Ru1–C32_Å": 2.15, "bonded": "Ru to 1 Ru; C to 1 Ru (×4); O to 1 Ru (×2)"}, "top": {"eV_against_the_top_on_the_structures_mesh": 0.0, "parting_Ru1–C32_Å": 2.9, "bonded": "Ru to 1 Ru; C to 1 Ru (×3); O to 1 Ru (×2); C to 2 Ru"}, "after": {"eV_against_the_top_on_the_structures_mesh": -0.07, "parting_Ru1–C32_Å": 3.2, "bonded": "Ru to 2 Ru; C to 1 Ru (×3); O to 1 Ru (×2); C to 3 Ru"}}, "at_the_top": {"bonds_to_the_slab_Å": {"Ru1–Ru(s)": [2.96], "C6–Ru(s)": [2.3], "O7–Ru(s)": [2.03], "C8–Ru(s)": [2.25], "C10–Ru(s)": [2.29], "O15–Ru(s)": [2.09], "C32–Ru(s)": [1.91, 2.26]}, "own_bonds_Å": {"C2–C6": 1.52, "Ru1–O7": 2.07, "C6–O7": 1.41, "C6–C8": 1.47, "C8–C10": 1.43, "C10–C11": 1.51, "Ru1–O15": 2.09, "C10–O15": 1.37, "C16–C20": 1.51, "Ru1–O21": 2.06, "C20–O21": 1.28, "C20–C22": 1.4, "C22–C24": 1.41, "C24–C25": 1.51, "Ru1–O29": 2.05, "C24–O29": 1.28, "Ru1–C30": 1.82, "C30–O31": 1.17, "C32–O33": 1.19}, "bader_charge_e": -1.31, "bader_charges_e": {"Ru1": 1.17, "C2": 0.03, "C6": 0.39, "O7": -1.01, "C8": -0.1, "C10": 0.47, "C11": 0.03, "O15": -1.06, "C16": 0.02, "C20": 0.74, "O21": -1.08, "C22": -0.06, "C24": 0.76, "C25": 0.01, "O29": -1.08, "C30": 0.86, "O31": -1.14, "C32": 0.63, "O33": -1.11}, "work_function_eV": {"the_layer_alone": 3.79, "with_it": 4.01}, "wavenumbers_cm-1": "72i 45 55 63 75 80 94 99 102 107 115 128 152 162 167 196 198 208 222 226 233 240 249 259 270 274 290 296 333 360 385 421 424 426 438 467 501 528 534 547 572 585 595 599 646 655 669 770 803 827 875 925 931 935 979 983 997 1002 1010 1014 1016 1037 1135 1185 1191 1253 1261 1329 1341 1346 1356 1373 1398 1402 1417 1419 1421 1425 1427 1429 1451 1511 1540 1720 1903 2803 2931 2931 2945 2951 3004 3005 3008 3036 3049 3050 3052 3076 3108", "to_the_nearest_spectators_Å": ["H14–H(l) 1.95", "H5–H(l) 2.23", "O33–H(l) 2.28"], "structure_Å": "Ru1 0.00 0.00 2.78; C2 3.80 0.87 3.19; H3 3.24 0.77 4.14; H4 4.80 0.43 3.32; H5 3.92 1.94 2.97; C6 3.02 0.16 2.10; O7 1.75 0.74 1.95; C8 3.01 -1.30 2.19; H9 3.90 -1.72 2.65; C10 1.91 -2.22 2.13; C11 2.03 -3.55 2.85; H12 1.58 -4.39 2.27; H13 1.46 -3.48 3.79; H14 3.07 -3.81 3.08; O15 0.60 -1.85 2.02; C16 1.77 -1.32 6.52; H17 2.17 -0.34 6.84; H18 2.62 -1.88 6.10; H19 1.38 -1.85 7.39; C20 0.73 -1.11 5.45; O21 1.17 -0.52 4.40; C22 -0.58 -1.57 5.66; H23 -0.79 -2.04 6.62; C24 -1.63 -1.54 4.73; C25 -2.95 -2.19 5.09; H26 -3.78 -1.56 4.75; H27 -3.02 -3.16 4.57; H28 -3.03 -2.37 6.17; O29 -1.60 -1.02 3.56; C30 -0.52 1.54 3.60; O31 -0.84 2.48 4.23; C32 -2.51 0.81 1.59; O33 -3.19 0.91 2.57; Ru(s) -1.29 0.48 0.16; Ru(s) 4.06 0.47 0.07; Ru(s) 1.40 0.53 -0.04; Ru(s) 2.76 -1.90 0.03; Ru(s) 0.08 -1.86 0.00; Ru(s) -4.06 0.49 -0.02; H(l) 4.77 -3.88 2.14; H(l) 5.49 3.27 2.09; H(l) -5.38 0.30 2.45"}}, "notes": ["In RPBE the reactant lies above the free molecule at this structure, so barriers and rates from that state mean little there."], "doubts": ["The barrier to getting through the layer from the gas has no estimate here, and may be what limits this step."], "run_times": ["a search for a fragment's layers with the learned potential PET-MAD (200 atoms): 6,570 s on 16 vCPUs (AMD EPYC).", "anneals by molecular dynamics, and relaxations with a learned potential, and not DFT (132 atoms): 77 s on one shared H100.", "relaxations with a learned potential, and not DFT (132 atoms): 1 s on one shared H100.", "rev-vdW-DF2 relaxation of a slab in our DFT code, 4 runs (132 atoms): 134 to 305 s each on 16 vCPUs (AMD EPYC, Intel Xeon).", "rev-vdW-DF2 single point on a slab in our DFT code, with a search for lower electronic states, 3 runs (132 atoms): 60 to 1,192 s each on 16 vCPUs (AMD EPYC).", "a search for a fragment's poses with the learned potential PET-MAD (133 atoms): 1,183 s on 16 vCPUs (AMD EPYC).", "a search for a step's saddles with the learned potential PET-MAD, 2 runs (133 to 165 atoms): 1,164 to 3,231 s each on 16 vCPUs (AMD EPYC, Intel Xeon).", "a search for a fragment's poses among spectators with the learned potential PET-MAD (165 atoms): 2,531 s on 16 vCPUs (AMD EPYC).", "rev-vdW-DF2 search for a saddle and its ends in our DFT code, with the learned potential PET-MAD choosing the steps (165 atoms): 6,349 s on 16 vCPUs (Intel Xeon).", "r²SCAN+rVV10 single point on a slab in our DFT code, with a search for lower electronic states, 2 runs (132 to 165 atoms): 427 to 438 s each on 16 vCPUs (AMD EPYC).", "optB88-vdW single point on a slab in our DFT code, with a search for lower electronic states, 2 runs (132 to 165 atoms): 161 to 417 s each on 16 vCPUs (AMD EPYC, Intel Xeon).", "RPBE single point on a slab in our DFT code, with a search for lower electronic states, 2 runs (132 to 165 atoms): 101 to 130 s each on 16 vCPUs (AMD EPYC).", "a run of our DFT code that needed more memory (165 atoms): 547 s on 16 vCPUs (Intel Xeon).", "rev-vdW-DF2 single point on a slab in our DFT code, with a search for lower electronic states (165 atoms): 451 s on 32 vCPUs (AMD EPYC).", "rev-vdW-DF2 force constants of an adsorbate by finite differences in our DFT code, 6 runs (165 atoms): 1,434 to 3,395 s each on 16 vCPUs (AMD EPYC, Intel Xeon)."]}